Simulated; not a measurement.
{"formula": "Sn3Ir2Te3", "space_group": "R-3", "property": "band gap", "method": {"name": "HSE06, without phonons or spin–orbit coupling, but for the values that name the coupling", "program": "dft", "known_error": "In our tests on nine compounds of Pd, Pt or Ir without moments, none an oxide, fluoride or chloride, HSE06 missed the measured gap by 0.3 eV on average, either way."}, "notes": ["In our tests on eight semiconductors of Ru or Ir, HSE06's gaps were 0.3 eV wider than measured on average, and r²SCAN's were the nearer in six.", "The change that spin–orbit coupling makes to the gap is from HSE06 made self-consistent with it."], "structure": {"cell": {"a": 13.238, "c": 16.242}, "sites": [["Sn", "18f", 0.0017, 0.1644, 0.3393], ["Sn", "18f", 0.0555, 0.7854, 0.9449], ["Ir", "6c", 0, 0, 0.2499], ["Ir", "18f", 0.0008, 0.5003, 0.7517], ["Te", "18f", 0.0163, 0.1797, 0.834], ["Te", "18f", 0.053, 0.6016, 0.1016]], "relaxed_in": "r²SCAN+rVV10", "starting_structure": "a calculated one from the Materials Project"}, "values": {"band_gap_eV": 1.14, "gap_type": "direct", "valence_top_at": "Γ", "conduction_bottom_at": "Γ", "least_direct_gap_eV": 1.14, "band_gap_with_spin_orbit_eV": 1.13, "least_direct_gap_with_spin_orbit_eV": 1.13}, "ground_state": {"method": "r²SCAN+rVV10", "program": "dft", "energy_above_hull_meV_per_atom": 0, "band_gap_eV": 0.79, "band_gap_with_spin_orbit_eV": 0.79, "magnetic_order": "none"}, "run_times": {"this_property": ["HSE06 single point (32 atoms, 2×2×2 k-mesh): 36 s on 32 vCPUs (AMD EPYC).", "HSE06 single point (32 atoms, 4 k-points): 16 s on 16 vCPUs (AMD EPYC).", "HSE06 single point (32 atoms, 2×2×2 k-mesh): 1.7 min on 32 vCPUs (AMD EPYC).", "HSE06+SOC single point (32 atoms, 4 k-points): 1.7 min on 32 vCPUs (AMD EPYC).", "Together these used 2.2 vCPU-hours."]}}